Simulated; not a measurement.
{"formula": "Tl2Sr3Br8", "space_group": "C2/m", "property": "effective masses", "method": {"name": "r²SCAN+rVV10 without spin–orbit coupling or phonons, as the bare bands' conductivity masses, averaged over each edge's carriers at 300 K", "program": "The DFT code and BoltzTraP2 26.3.1", "known_error": "Without spin–orbit coupling, masses in compounds of Tl, Pb, Bi, Po or At can be far off, and in our tests on two lead chalcogenides were about four times the measured ones or more."}, "notes": ["A carrier's mass is the harmonic mean over directions.", "The distance to the next band is the least at one k-point, among the states within 0.1 eV of the edge.", "Spin–orbit coupling on its heavy atoms can change the masses markedly.", "Coordinates of k are in the reciprocal axes of the conventional cell.", "The remaining notes are on the crystal's structure and ground state.", "Without spin–orbit coupling, the gap in r²SCAN+rVV10 of a halide of Tl or Pb is typically about 10% too narrow.", "With spin–orbit coupling a gap in r²SCAN+rVV10 is usually too narrow, so it needn't be nearer the real one than the gap without."], "structure": {"cell": {"a": 15.913, "b": 8.983, "c": 7.696, "beta": 109.54}, "sites": [["Tl", "4i", 0.2702, 0, 0.8416], ["Sr", "2a", 0, 0, 0], ["Sr", "4h", 0, 0.2595, 0.5], ["Br", "4i", 0.1078, 0, 0.4121], ["Br", "4i", 0.3805, 0, 0.5537], ["Br", "8j", 0.114, 0.2316, 0.9024]], "relaxed_in": "r²SCAN+rVV10", "starting_structure": "a calculated one from the Alexandria database"}, "values": {"electron_mass_mₑ": 0.54, "electron_masses_by_direction_mₑ": {"along b": 0.43, "at 10° from the normal to the ab plane": 0.48, "at 10° from a": 0.88}, "electron_density_of_states_mass_mₑ": 0.54, "effective_density_of_conduction_states_at_300_K_per_cm3": 1e+19, "conduction_bottom_at": "zone-boundary point k = (1, 0, 0)", "distance_to_the_next_conduction_band_eV": 0.52, "hole_mass_mₑ": 2.8, "hole_masses_by_direction_mₑ": {"at 4° from a": 1.3, "at 4° from the normal to the ab plane": 5.7, "along b": 6.6}, "hole_density_of_states_mass_mₑ": 5.4, "effective_density_of_valence_states_at_300_K_per_cm3": 3.1e+20, "valence_top_at": "near k = (0.2, 0.07, 0.29)", "distance_to_the_next_valence_band_eV": 0.04}, "ground_state": {"method": "r²SCAN+rVV10", "program": "dft", "energy_above_hull_meV_per_atom": 83, "magnetic_order": "none"}, "run_times": {"this_property": ["r²SCAN+rVV10 single point with band energies, 5 runs (13 atoms, 24 k-points): from 8 s (bands at 37 k-points) to 37 s (bands at 320 k-points) on 16 vCPUs (Intel Xeon), summing to 1.9 min.", "r²SCAN+rVV10 single point with band energies (13 atoms, 24 k-points, bands at 1 k-point): 11 s on 4 vCPUs (Intel Xeon).", "BoltzTraP2, band interpolation and Boltzmann transport (13 atoms, 3 bands, 535 irreducible k-points): 4 s on 4 vCPUs (Intel Xeon).", "Together these used 31 vCPU-minutes."]}}